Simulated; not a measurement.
{"fragment": "Si(CH3)3(OC(CH3)(CHC(CH3)(O)))", "formula": "SiC8H16O2", "face": "Ru(0001)", "about": "Part of a network of reactions for the thermal atomic layer deposition of Ru on itself. The slab was cut from the crystal at rev-vdW-DF2's lattice (a = 2.711, c = 4.276 Å), and is 6.4 Å thick, with its lowest 50% of atoms held. In rev-vdW-DF2's tests of this slab with Cl, CO and an adatom, a finer k-mesh than the energies' moved an energy of adsorption by up to 0.01 eV (0.5%), a wider cell (where the site was the same) by 0.01 eV (0.6%), and more held layers by 0.07 eV (3.3%), where the percentages are of those energies' mean size.", "method": "Plane-wave PAW DFT. rev-vdW-DF2 made the structures and vibrations, from starts that learned potentials proposed, and r²SCAN+rVV10, optB88-vdW and RPBE are single points on those structures. optB88-vdW is close kin to rev-vdW-DF2, so their agreement shows little, and RPBE has no dispersion, so it binds large fragments too weakly. A star marks what is adsorbed. Each fragment is alone in its cell on a clean face, where a film that grows is crowded and rough. Energies are electronic, with no zero-point energy unless they say so. The slab is Ru100, with its lowest 50 atoms held, in a cell of 1.59 nm² by 25 Å, with a dipole correction. Its k-mesh is 2×2 shifted for structures and 3×3 shifted for energies, which are extrapolated from a Gaussian smearing of 0.2 eV. Each energy had a search for lower electronic states. rev-vdW-DF2's also tested for a magnet, and the other methods have spin only where it found one. Free molecules and solids were relaxed in rev-vdW-DF2 too, in cells and meshes of their own, and each method has one cutoff for them and the slab. Atoms count as bonded within 1.22 times the sum of their covalent radii plus 0.1 Å, and hollows of different stacking aren't told apart. Wavenumbers are with the slab held still, so by the reduced mass the stretch of a bond to one of its atoms is too low, by up to about half where that atom is much the lighter.", "search": "The learned potential PET-MAD relaxed 112 starts, which were made by bringing the free molecule down onto the face, so a form that lies behind a barrier isn't among them. It then tried 96 changes to the lowest. Another learned potential relaxed 144 more starts. DFT relaxed 4 of the proposed structures.", "known_errors": ["Against 9 binding energies of H, O and small molecules on Ru, Rh and Ir, derived from measurements, the mean absolute error was 0.33 eV (29% of the mean size) in rev-vdW-DF2, 0.49 (43%) in r²SCAN+rVV10, 0.33 (29%) in optB88-vdW and 0.29 (25%) in RPBE. In rev-vdW-DF2, all of them were too strong. RPBE's error is mostly that of NH₃ and two alkanes, which it binds too weakly or not at all. In rev-vdW-DF2, 7 differences between them of over 0.2 eV (0.61 on average) were 25% off, and 100% had the right sign. So rev-vdW-DF2 missed our pass mark (0.2 eV and 25%, with differences under 50% off and 85% right in sign). Trends between faces are barely tested. No measured case had a halogen, a precursor or a large ligand, or was on Mo or a compound.", "A random 75 early fragments were searched again, about three times as hard and from another seed. In rev-vdW-DF2 that found a state over 0.1 eV lower (3% of a mean formation energy) in 6 of them, by at most 0.8 eV. The larger ones among them had had about 50 to 65 starts on PET-MAD, where later ones have 112."], "adsorption_energy_eV": {"reaction": "Si(CH3)3(OC(CH3)(CHC(CH3)(O)))(g) → Si(CH3)3(OC(CH3)(CHC(CH3)(O)))*", "rev-vdW-DF2": -2.55, "r²SCAN+rVV10": -3.04, "optB88-vdW": -2.55, "RPBE": 0.18, "range": "3.22 eV, 155% of their mean size (0.49 eV without RPBE)", "signs": "differ, but only by RPBE's"}, "formation_energy_eV": {"reaction": "8 CH4(g) + 2 H2O(g) + SiH4(g) → Si(CH3)3(OC(CH3)(CHC(CH3)(O)))* + 12 H2(g)", "rev-vdW-DF2": 3.16, "r²SCAN+rVV10": 3.4, "optB88-vdW": 2.98, "RPBE": 7.26, "range": "4.28 eV, 102% of their mean size (0.42 eV without RPBE)", "signs": "agree"}, "desorption": {"about": "Whole, by detailed balance with an ideal gas, assuming that every collision sticks with no barrier, on 15 sites a nm². It may react sooner. The adsorbate's atoms vibrate harmonically on a rigid slab, with imaginary modes and those under 50 cm⁻¹ raised to that, which understates the entropy of what is loosely bound.", "°C": [200, 300, 400], "rev-vdW-DF2_zero_point_change_on_adsorbing_eV": -0.04, "free_energy_of_adsorption_at_10_Pa_eV": {"rev-vdW-DF2": [-0.95, -0.61, -0.27], "r²SCAN+rVV10": [-1.45, -1.1, -0.76], "optB88-vdW": [-0.95, -0.61, -0.27]}, "log10_rate_constant_per_s": {"rev-vdW-DF2": [-6.3, -1.6, 1.7], "r²SCAN+rVV10": [-11.6, -6.0, -2.0], "optB88-vdW": [-6.3, -1.6, 1.7], "range": [5.3, 4.4, 3.7]}, "unbound_at_this_structure_or_too_weakly_bound_for_a_rate_in": ["RPBE"]}, "in_rev-vdW-DF2": {"bonded": "C to 1 Ru (×3); O to 2 Ru; O to 1 Ru", "bonds_to_the_slab_Å": {"C5–Ru(s)": [2.19], "O6–Ru(s)": [2.15, 2.32], "C7–Ru(s)": [2.44], "C9–Ru(s)": [2.13], "O14–Ru(s)": [2.34]}, "own_bonds_Å": {"C1–C5": 1.51, "C5–O6": 1.38, "C5–C7": 1.46, "C7–C9": 1.46, "C9–C10": 1.51, "C9–O14": 1.44, "O14–Si15": 1.72, "Si15–C16": 1.87, "Si15–C20": 1.86, "Si15–C24": 1.86}, "bader_charge_e": -0.68, "bader_charges_e": {"C1": 0.03, "C5": 0.44, "O6": -1.01, "C7": -0.12, "C9": 0.34, "C10": 0.03, "O14": -1.31, "Si15": 2.89, "C16": -0.73, "C20": -0.74, "C24": -0.76}, "work_function_eV": {"clean": 5.29, "with_it": 4.23}, "d_band_centre_of_the_bonded_atoms_when_clean_eV": -1.46, "largest_move_of_a_slab_atom_Å": 0.09, "wavenumbers_cm-1": "41 45 63 76 97 120 127 139 157 166 177 195 200 217 222 229 237 248 267 273 291 305 362 387 448 485 553 575 622 643 664 675 682 731 749 788 809 819 840 843 866 923 981 996 1011 1043 1129 1185 1196 1236 1242 1248 1344 1348 1371 1383 1391 1395 1399 1402 1404 1409 1416 1424 1424 2725 2881 2899 2930 2933 2945 2955 2958 2991 3000 3001 3013 3014 3020 3023 3033", "poses_and_their_eV_above_it_on_the_structures_mesh": [["C to 1 Ru (×3); O to 2 Ru; O to 1 Ru", 0.0], ["C to 1 Ru (×2); O to 1 Ru (×2); C to 2 Ru", 0.08], ["C to 1 Ru (×4); H to 1 Ru; O to 1 Ru (×2)", 0.15]], "structure_Å": "C1 0.00 0.00 3.02; H2 -0.97 0.50 3.09; H3 0.45 -0.04 4.03; H4 -0.16 -1.03 2.68; C5 0.92 0.73 2.07; O6 2.09 0.03 1.78; C7 0.95 2.18 2.14; H8 0.02 2.59 2.54; C9 2.02 3.16 2.11; C10 1.82 4.43 2.92; H11 0.80 4.82 2.78; H12 1.97 4.25 4.00; H13 2.53 5.21 2.60; O14 3.39 2.72 2.16; Si15 4.27 2.29 3.57; C16 3.08 1.63 4.85; H17 2.29 2.34 5.13; H18 3.64 1.39 5.77; H19 2.62 0.70 4.49; C20 5.22 3.80 4.12; H21 5.91 3.54 4.95; H22 5.83 4.19 3.29; H23 4.56 4.60 4.47; C24 5.41 0.92 3.02; H25 4.83 0.05 2.68; H26 6.08 1.28 2.20; H27 6.09 0.59 3.81; Ru(s) 0.18 0.93 0.02; Ru(s) 1.58 -1.42 0.05; Ru(s) 2.92 0.83 -0.03; Ru(s) 1.54 3.28 0.05; Ru(s) 4.24 3.25 0.04"}, "run_times": ["a search for a fragment's poses with the learned potential PET-MAD (127 atoms): 1,638 s on 16 vCPUs (AMD EPYC).", "relaxations with a learned potential, and not DFT (127 atoms): 63 s on one shared H100.", "rev-vdW-DF2 relaxation of a slab, 5 runs (100 to 127 atoms): 82 to 1,406 s each on 16 vCPUs (AMD EPYC, Intel Xeon).", "rev-vdW-DF2 single point on a slab, with a search for lower electronic states, 4 runs (100 to 127 atoms): 47 to 1,447 s each on 16 vCPUs (AMD EPYC, Intel Xeon).", "r²SCAN+rVV10 single point on a slab, with a search for lower electronic states, 2 runs (100 to 127 atoms): 266 to 375 s each on 16 vCPUs (AMD EPYC).", "optB88-vdW single point on a slab, with a search for lower electronic states, 2 runs (100 to 127 atoms): 78 to 112 s each on 16 vCPUs (AMD EPYC).", "RPBE single point on a slab, with a search for lower electronic states, 2 runs (100 to 127 atoms): 54 to 229 s each on 16 vCPUs (AMD EPYC, Intel Xeon).", "rev-vdW-DF2 force constants of an adsorbate by finite differences in the DFT code, 5 runs (127 atoms): 1,273 to 4,746 s each on 16 vCPUs (AMD EPYC, Intel Xeon)."]}